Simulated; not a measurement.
{"formula": "KTaS5", "space_group": "P2_1/c", "property": "band gap", "method": {"name": "HSE06, without phonons or spin–orbit coupling, but for the values that name the coupling", "program": "dft", "known_error": "In our tests on 150 semiconductors to which it gave 1 to 4 eV, HSE06 missed the measured gap by 0.3 eV on average, and was up to about 1 eV too narrow in ionic ones."}, "notes": ["HSE06's band edges were sought on its k-mesh, at points where the ground state's bands lie at or near their edges, and where its own levels pointed to a narrower gap. So a place that symmetry doesn't fix is usually taken from those bands, and is only rough.", "The change that spin–orbit coupling makes to the gap is from HSE06 made self-consistent with it.", "Coordinates of k are in the reciprocal axes of the conventional cell."], "structure": {"cell": {"a": 15.388, "b": 6.466, "c": 15.615, "beta": 120.47}, "sites": [["K", "4e", 0.1493, 0.1392, 0.0852], ["K", "4e", 0.3496, 0.6371, 0.9323], ["Ta", "4e", 0.0362, 0.0659, 0.7444], ["Ta", "4e", 0.4649, 0.5815, 0.7084], ["S", "4e", 0.0402, 0.6508, 0.3775], ["S", "4e", 0.0572, 0.5966, 0.1094], ["S", "4e", 0.1112, 0.7308, 0.7378], ["S", "4e", 0.1237, 0.1622, 0.3751], ["S", "4e", 0.2046, 0.2167, 0.8128], ["S", "4e", 0.297, 0.7385, 0.6056], ["S", "4e", 0.3754, 0.6464, 0.2496], ["S", "4e", 0.3885, 0.2471, 0.6263], ["S", "4e", 0.4453, 0.083, 0.0538], ["S", "4e", 0.4594, 0.1342, 0.3372]], "relaxed_in": "r²SCAN", "starting_structure": "a measured one from the Crystallography Open Database"}, "values": {"band_gap_eV": 2.43, "gap_type": "indirect", "valence_top_at": "near k = (0, 0.25, 0)", "conduction_bottom_at": "zone-boundary point k = (0.5, 0, 0)", "least_direct_gap_eV": 2.5, "least_direct_gap_at": "near k = (0, 0.25, 0)", "band_gap_with_spin_orbit_eV": 2.42, "least_direct_gap_with_spin_orbit_eV": 2.49}, "ground_state": {"method": "r²SCAN", "program": "dft", "energy_above_hull_meV_per_atom": 0, "band_gap_eV": 1.79, "band_gap_with_spin_orbit_eV": 1.78, "magnetic_order": "none"}, "run_times": {"this_property": ["HSE06 single point with band energies, 2 runs (56 atoms, 9 k-points): 44 s (bands at 2 k-points) and 76 s (bands at 9 k-points) on 32 vCPUs (AMD EPYC).", "HSE06+SOC single point with band energies (56 atoms, 9 k-points, bands at 2 k-points): 8.0 min on 32 vCPUs (AMD EPYC).", "Together these used 5.3 vCPU-hours."]}}